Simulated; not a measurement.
{"series": "O going under C54-TiSi₂(131)", "what_changes": "the coverage", "about": "These values are gathered from the members' own records, and the series may have further members that aren't given here. A pair of members is compared in the methods that have both. The methods disagree on it if two put it in opposite orders, each by more than any stated margin, and it's otherwise too close to tell if one is within that margin. Signs are counted likewise. A percentage is null where the mean size is within the margin. Agreement between methods doesn't show that they're right.", "quantities": [{"quantity": "the shallow state's energy over that on the face, in eV", "methods_and_checks": ["Plane-wave PAW DFT in VASP 6.6.1, with its usual datasets at 450 eV. rev-vdW-DF2 made the structures, from the proposals of the learned potential PET-MAD. RPBE, BEEF-vdW and r²SCAN+rVV10 are single points on those, with all lengths scaled to each one's own lattice. The face is an ideal one, in a small cell with no other defect, and energies are electronic unless they say otherwise. The shallow zone is the first 2 to 3 Å under the face, and the deep one the next as many. The values are for one atom going under, while any others stay on the face. Our check against measurements, mostly quoted ones, had only lone atoms in pure metals, with no halogen and only two on a lattice site. It added the interstitials' zero-point energies. For the deepest H's energy against the enthalpy of solution in the bulk, in 14 cases (H), rev-vdW-DF2 was off by a mean 0.11 eV (24% of their mean size), and by 21% in the changes between them, which met our mark. The first figure is 42% in RPBE, 52% in BEEF-vdW and 23% in r²SCAN+rVV10. For the face's state against the deepest, beside the enthalpy of segregation, in 15 cases (C, S, Si and H), rev-vdW-DF2 was off by a mean 0.29 eV (23% of their mean size), and by 56% in the changes between them, which missed our mark. The first figure is 25% in RPBE, 25% in BEEF-vdW and 30% in r²SCAN+rVV10. Those on a lattice site were off by 0.70 eV (50%) and 0.75 eV (79%), against measurements that we had marked beforehand as weak. For the barriers against measured ones, most of which are of diffusion in the bulk and were set beside the inner hop's, in 15 cases (C, H, N and O), rev-vdW-DF2 was off by a mean 0.24 eV (18% of their mean size), and by 34% in the changes between them, which missed our mark. The first figure is 17% in RPBE, 19% in BEEF-vdW and 19% in r²SCAN+rVV10."], "members": [{"member": "1.4 on each nm²", "note": "The top before the deep state may be too high, as another route couldn't be settled in DFT. Its proposed saddle didn't converge.", "rev-vdW-DF2": 1.99, "RPBE": 2.22, "BEEF-vdW": 2.25, "r²SCAN+rVV10": 2.21}, {"member": "5.4 on each nm²", "note": "The shallow state isn't the lowest that was found. A structure with a further guest on another site lies 0.45 eV lower, in rev-vdW-DF2 on the structures' mesh, and such structures weren't sought for themselves. The top before the shallow state may be too high, as another route couldn't be settled in DFT. Its proposed saddle didn't converge.", "rev-vdW-DF2": 1.64, "RPBE": 1.89, "BEEF-vdW": 1.84, "r²SCAN+rVV10": 1.87}, {"member": "9.5 on each nm²", "note": "The top before the deep state may be too high, as another route couldn't be settled in DFT. Its proposed saddle didn't converge."}]}, {"quantity": "the deep state's energy over that on the face, in eV", "methods_and_checks": ["Plane-wave PAW DFT in VASP 6.6.1, with its usual datasets at 450 eV. rev-vdW-DF2 made the structures, from the proposals of the learned potential PET-MAD. RPBE, BEEF-vdW and r²SCAN+rVV10 are single points on those, with all lengths scaled to each one's own lattice. The face is an ideal one, in a small cell with no other defect, and energies are electronic unless they say otherwise. The shallow zone is the first 2 to 3 Å under the face, and the deep one the next as many. The values are for one atom going under, while any others stay on the face. Our check against measurements, mostly quoted ones, had only lone atoms in pure metals, with no halogen and only two on a lattice site. It added the interstitials' zero-point energies. For the deepest H's energy against the enthalpy of solution in the bulk, in 14 cases (H), rev-vdW-DF2 was off by a mean 0.11 eV (24% of their mean size), and by 21% in the changes between them, which met our mark. The first figure is 42% in RPBE, 52% in BEEF-vdW and 23% in r²SCAN+rVV10. For the face's state against the deepest, beside the enthalpy of segregation, in 15 cases (C, S, Si and H), rev-vdW-DF2 was off by a mean 0.29 eV (23% of their mean size), and by 56% in the changes between them, which missed our mark. The first figure is 25% in RPBE, 25% in BEEF-vdW and 30% in r²SCAN+rVV10. Those on a lattice site were off by 0.70 eV (50%) and 0.75 eV (79%), against measurements that we had marked beforehand as weak. For the barriers against measured ones, most of which are of diffusion in the bulk and were set beside the inner hop's, in 15 cases (C, H, N and O), rev-vdW-DF2 was off by a mean 0.24 eV (18% of their mean size), and by 34% in the changes between them, which missed our mark. The first figure is 17% in RPBE, 19% in BEEF-vdW and 19% in r²SCAN+rVV10."], "members": [{"member": "1.4 on each nm²", "note": "The top before the deep state may be too high, as another route couldn't be settled in DFT. Its proposed saddle didn't converge.", "rev-vdW-DF2": 2.69, "RPBE": 2.9, "BEEF-vdW": 2.99, "r²SCAN+rVV10": 2.93}, {"member": "5.4 on each nm²", "note": "The shallow state isn't the lowest that was found. A structure with a further guest on another site lies 0.45 eV lower, in rev-vdW-DF2 on the structures' mesh, and such structures weren't sought for themselves. The top before the shallow state may be too high, as another route couldn't be settled in DFT. Its proposed saddle didn't converge.", "rev-vdW-DF2": 2.51, "RPBE": 2.78, "BEEF-vdW": 2.79, "r²SCAN+rVV10": 2.71}, {"member": "9.5 on each nm²", "note": "The top before the deep state may be too high, as another route couldn't be settled in DFT. Its proposed saddle didn't converge.", "rev-vdW-DF2": 2.06, "RPBE": 2.32, "BEEF-vdW": 2.31, "r²SCAN+rVV10": 2.27}], "agreement": {"margin": 0.05, "all methods": {"on_each_member's_sign": {"agree": 3, "disagree": 0}, "on_each_pair's_order": {"agree": 3, "disagree": 0}}, "RPBE against rev-vdW-DF2": {"on_each_member's_sign": {"agree": 3, "disagree": 0}, "on_each_pair's_order": {"agree": 3, "disagree": 0}, "mean_difference": 0.247, "mean_absolute_difference_as_percent_of_the_mean_size": 10.2, "mean_absolute_difference_in_changes_between_members_as_percent_of_their_mean_size": 9.5}, "BEEF-vdW against rev-vdW-DF2": {"on_each_member's_sign": {"agree": 3, "disagree": 0}, "on_each_pair's_order": {"agree": 3, "disagree": 0}, "mean_difference": 0.277, "mean_absolute_difference_as_percent_of_the_mean_size": 11.4, "mean_absolute_difference_in_changes_between_members_as_percent_of_their_mean_size": 7.9}, "r²SCAN+rVV10 against rev-vdW-DF2": {"on_each_member's_sign": {"agree": 3, "disagree": 0}, "on_each_pair's_order": {"agree": 3, "disagree": 0}, "mean_difference": 0.217, "mean_absolute_difference_as_percent_of_the_mean_size": 9.0, "mean_absolute_difference_in_changes_between_members_as_percent_of_their_mean_size": 6.3}}}, {"quantity": "the barrier from the face to the shallow state, in eV", "methods_and_checks": ["Plane-wave PAW DFT in VASP 6.6.1, with its usual datasets at 450 eV. rev-vdW-DF2 made the structures, from the proposals of the learned potential PET-MAD. RPBE, BEEF-vdW and r²SCAN+rVV10 are single points on those, with all lengths scaled to each one's own lattice. The face is an ideal one, in a small cell with no other defect, and energies are electronic unless they say otherwise. The shallow zone is the first 2 to 3 Å under the face, and the deep one the next as many. The values are for one atom going under, while any others stay on the face. Our check against measurements, mostly quoted ones, had only lone atoms in pure metals, with no halogen and only two on a lattice site. It added the interstitials' zero-point energies. For the deepest H's energy against the enthalpy of solution in the bulk, in 14 cases (H), rev-vdW-DF2 was off by a mean 0.11 eV (24% of their mean size), and by 21% in the changes between them, which met our mark. The first figure is 42% in RPBE, 52% in BEEF-vdW and 23% in r²SCAN+rVV10. For the face's state against the deepest, beside the enthalpy of segregation, in 15 cases (C, S, Si and H), rev-vdW-DF2 was off by a mean 0.29 eV (23% of their mean size), and by 56% in the changes between them, which missed our mark. The first figure is 25% in RPBE, 25% in BEEF-vdW and 30% in r²SCAN+rVV10. Those on a lattice site were off by 0.70 eV (50%) and 0.75 eV (79%), against measurements that we had marked beforehand as weak. For the barriers against measured ones, most of which are of diffusion in the bulk and were set beside the inner hop's, in 15 cases (C, H, N and O), rev-vdW-DF2 was off by a mean 0.24 eV (18% of their mean size), and by 34% in the changes between them, which missed our mark. The first figure is 17% in RPBE, 19% in BEEF-vdW and 19% in r²SCAN+rVV10."], "members": [{"member": "1.4 on each nm²", "note": "The top before the deep state may be too high, as another route couldn't be settled in DFT. Its proposed saddle didn't converge.", "rev-vdW-DF2": 2.21, "RPBE": 2.45, "BEEF-vdW": 2.47, "r²SCAN+rVV10": 2.45}, {"member": "5.4 on each nm²", "note": "The shallow state isn't the lowest that was found. A structure with a further guest on another site lies 0.45 eV lower, in rev-vdW-DF2 on the structures' mesh, and such structures weren't sought for themselves. The top before the shallow state may be too high, as another route couldn't be settled in DFT. Its proposed saddle didn't converge.", "rev-vdW-DF2": 1.7, "RPBE": 1.95, "BEEF-vdW": 1.89, "r²SCAN+rVV10": 2.0}, {"member": "9.5 on each nm²", "note": "The top before the deep state may be too high, as another route couldn't be settled in DFT. Its proposed saddle didn't converge.", "r²SCAN+rVV10": 1.0}]}, {"quantity": "the barrier from the shallow state to the deep state, in eV", "methods_and_checks": ["Plane-wave PAW DFT in VASP 6.6.1, with its usual datasets at 450 eV. rev-vdW-DF2 made the structures, from the proposals of the learned potential PET-MAD. RPBE, BEEF-vdW and r²SCAN+rVV10 are single points on those, with all lengths scaled to each one's own lattice. The face is an ideal one, in a small cell with no other defect, and energies are electronic unless they say otherwise. The shallow zone is the first 2 to 3 Å under the face, and the deep one the next as many. The values are for one atom going under, while any others stay on the face. Our check against measurements, mostly quoted ones, had only lone atoms in pure metals, with no halogen and only two on a lattice site. It added the interstitials' zero-point energies. For the deepest H's energy against the enthalpy of solution in the bulk, in 14 cases (H), rev-vdW-DF2 was off by a mean 0.11 eV (24% of their mean size), and by 21% in the changes between them, which met our mark. The first figure is 42% in RPBE, 52% in BEEF-vdW and 23% in r²SCAN+rVV10. For the face's state against the deepest, beside the enthalpy of segregation, in 15 cases (C, S, Si and H), rev-vdW-DF2 was off by a mean 0.29 eV (23% of their mean size), and by 56% in the changes between them, which missed our mark. The first figure is 25% in RPBE, 25% in BEEF-vdW and 30% in r²SCAN+rVV10. Those on a lattice site were off by 0.70 eV (50%) and 0.75 eV (79%), against measurements that we had marked beforehand as weak. For the barriers against measured ones, most of which are of diffusion in the bulk and were set beside the inner hop's, in 15 cases (C, H, N and O), rev-vdW-DF2 was off by a mean 0.24 eV (18% of their mean size), and by 34% in the changes between them, which missed our mark. The first figure is 17% in RPBE, 19% in BEEF-vdW and 19% in r²SCAN+rVV10."], "members": [{"member": "1.4 on each nm²", "note": "The top before the deep state may be too high, as another route couldn't be settled in DFT. Its proposed saddle didn't converge.", "rev-vdW-DF2": 1.16, "RPBE": 1.1, "BEEF-vdW": 1.11, "r²SCAN+rVV10": 1.18}, {"member": "5.4 on each nm²", "note": "The shallow state isn't the lowest that was found. A structure with a further guest on another site lies 0.45 eV lower, in rev-vdW-DF2 on the structures' mesh, and such structures weren't sought for themselves. The top before the shallow state may be too high, as another route couldn't be settled in DFT. Its proposed saddle didn't converge.", "rev-vdW-DF2": 0.93, "RPBE": 0.94, "BEEF-vdW": 1.0, "r²SCAN+rVV10": 0.9}], "agreement": {"margin": 0.05, "all methods": {"on_each_member's_sign": {"agree": 2, "disagree": 0}, "on_each_pair's_order": {"agree": 1, "disagree": 0}}, "RPBE against rev-vdW-DF2": {"on_each_member's_sign": {"agree": 2, "disagree": 0}, "on_each_pair's_order": {"agree": 1, "disagree": 0}, "mean_difference": -0.025, "mean_absolute_difference_as_percent_of_the_mean_size": 3.3, "mean_absolute_difference_in_changes_between_members_as_percent_of_their_mean_size": 30.4}, "BEEF-vdW against rev-vdW-DF2": {"on_each_member's_sign": {"agree": 2, "disagree": 0}, "on_each_pair's_order": {"agree": 1, "disagree": 0}, "mean_difference": 0.01, "mean_absolute_difference_as_percent_of_the_mean_size": 5.7, "mean_absolute_difference_in_changes_between_members_as_percent_of_their_mean_size": 52.2}, "r²SCAN+rVV10 against rev-vdW-DF2": {"on_each_member's_sign": {"agree": 2, "disagree": 0}, "on_each_pair's_order": {"agree": 1, "disagree": 0}, "mean_difference": -0.005, "mean_absolute_difference_as_percent_of_the_mean_size": 2.4, "mean_absolute_difference_in_changes_between_members_as_percent_of_their_mean_size": 21.7}}}]}